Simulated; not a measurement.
{"series": "recombinative desorption, as the crystal changes (reaction: Cl* + H* → HCl(g); face: (001)-2×1; cover of the other sites: H; strain: that of growth on Si; at the two atoms of one dimer (Si–Cl and Si–H))", "what_changes": "the crystal", "about": "These values are gathered from the members' own records, and the series may have further members that aren't given here. A pair of members is compared in the methods that have both. The methods disagree on it if two put it in opposite orders, each by more than any stated margin, and it's otherwise too close to tell if one is within that margin. Signs are counted likewise. A percentage is null where the mean size is within the margin. Agreement between methods doesn't show that they're right.", "quantities": [{"quantity": "the largest rise on the whole way from the reactants to the products, any desorption included, in eV", "methods_and_checks": ["Plane-wave PAW DFT on slabs in the DFT code, with no zero-point terms. A learned potential proposed the structures, r²SCAN+rVV10 converged them, and any other method is a single point on those. This sort of step missed our check against measurements. Against 6 measured barriers to the desorption of H₂ from Si, Ge and diamond, and of HCl and HBr from Ge, with zero-point terms added and the lowest of our mechanisms for each, r²SCAN+rVV10 was off by 0.33 eV on average (15% of their mean size), and too high in 4. On the same structures the error was 0.34 eV (15%) in HSE06-D3(BJ), 0.43 eV (19%) in rev-vdW-DF2, 0.49 eV (21%) in RPBE. Of 8 differences over 0.3 eV between those cases, r²SCAN+rVV10 had the right sign in 8, and was off by 0.63 eV (39%) on average. Most of the references rest on desorption peaks with an assumed prefactor, and are uncertain by about 15%. The largest misses, on diamond, are each for one mechanism. RPBE has no dispersion term, so can put a state that dispersion binds, as it does a large adsorbed molecule, far too high. The methods' agreement is therefore also counted without it. A value “on a cluster” is a hybrid's on the slab, corrected to the named method on a cluster that is cut from it, and so isn't independent of that hybrid's."], "members": [{"member": "Si", "note": "No saddle was found.", "r²SCAN+rVV10": 3.07, "CCSD(T) on a cluster": 2.99, "HSE06-D3(BJ)": 3.02, "rev-vdW-DF2": 2.82, "RPBE": 2.5, "ωB97M-V on a cluster": 3.12}, {"member": "Si₀.₂₅Ge₀.₇₅", "note": "No saddle was found.", "r²SCAN+rVV10": 3.03, "HSE06-D3(BJ)": 2.98, "rev-vdW-DF2": 2.69, "RPBE": 2.38, "ωB97M-V on a cluster": 3.09}, {"member": "Si₀.₅Ge₀.₅", "note": "No saddle was found.", "r²SCAN+rVV10": 3.02, "HSE06-D3(BJ)": 2.97, "rev-vdW-DF2": 2.71, "RPBE": 2.39, "ωB97M-V on a cluster": 3.08}, {"member": "Si₀.₇₅Ge₀.₂₅", "note": "Its own record lists a doubt.", "r²SCAN+rVV10": 3.04, "CCSD(T) on a cluster": 3.02, "HSE06-D3(BJ)": 2.98, "rev-vdW-DF2": 2.76, "RPBE": 2.5, "ωB97M-V": 3.15}], "agreement": {"margin": 0.03, "all methods but CCSD(T) on a cluster and RPBE and ωB97M-V on a cluster": {"on_each_member's_sign": {"agree": 4, "disagree": 0}, "on_each_pair's_order": {"agree": 2, "disagree": 0, "too_close_to_tell": 4}}, "all methods": {"on_each_member's_sign": {"agree": 4, "disagree": 0}, "on_each_pair's_order": {"agree": 1, "disagree": 0, "too_close_to_tell": 5}}, "HSE06-D3(BJ) against r²SCAN+rVV10": {"on_each_member's_sign": {"agree": 4, "disagree": 0}, "on_each_pair's_order": {"agree": 2, "disagree": 0, "too_close_to_tell": 4}, "mean_difference": -0.0525, "mean_absolute_difference_as_percent_of_the_mean_size": 1.7, "mean_absolute_difference_in_changes_between_members_as_percent_of_their_mean_size": null}, "rev-vdW-DF2 against r²SCAN+rVV10": {"on_each_member's_sign": {"agree": 4, "disagree": 0}, "on_each_pair's_order": {"agree": 2, "disagree": 0, "too_close_to_tell": 4}, "mean_difference": -0.295, "mean_absolute_difference_as_percent_of_the_mean_size": 9.7, "mean_absolute_difference_in_changes_between_members_as_percent_of_their_mean_size": null}, "RPBE against r²SCAN+rVV10": {"on_each_member's_sign": {"agree": 4, "disagree": 0}, "on_each_pair's_order": {"agree": 2, "disagree": 0, "too_close_to_tell": 4}, "mean_difference": -0.597, "mean_absolute_difference_as_percent_of_the_mean_size": 19.7, "mean_absolute_difference_in_changes_between_members_as_percent_of_their_mean_size": null}, "ωB97M-V on a cluster against r²SCAN+rVV10": {"on_each_member's_sign": {"agree": 3, "disagree": 0}, "on_each_pair's_order": {"agree": 1, "disagree": 0, "too_close_to_tell": 2}, "mean_difference": 0.0567, "mean_absolute_difference_as_percent_of_the_mean_size": 1.9, "mean_absolute_difference_in_changes_between_members_as_percent_of_their_mean_size": 20.0}, "CCSD(T) on a cluster against r²SCAN+rVV10": {"on_each_member's_sign": {"agree": 2, "disagree": 0}, "on_each_pair's_order": {"agree": 0, "disagree": 0, "too_close_to_tell": 1}, "mean_difference": -0.05, "mean_absolute_difference_as_percent_of_the_mean_size": 1.6, "mean_absolute_difference_in_changes_between_members_as_percent_of_their_mean_size": null}}}, {"quantity": "the reaction energy, in eV", "methods_and_checks": ["Plane-wave PAW DFT on slabs in the DFT code, with no zero-point terms. A learned potential proposed the structures, r²SCAN+rVV10 converged them, and any other method is a single point on those. This sort of step missed our check against measurements. Against 6 measured barriers to the desorption of H₂ from Si, Ge and diamond, and of HCl and HBr from Ge, with zero-point terms added and the lowest of our mechanisms for each, r²SCAN+rVV10 was off by 0.33 eV on average (15% of their mean size), and too high in 4. On the same structures the error was 0.34 eV (15%) in HSE06-D3(BJ), 0.43 eV (19%) in rev-vdW-DF2, 0.49 eV (21%) in RPBE. Of 8 differences over 0.3 eV between those cases, r²SCAN+rVV10 had the right sign in 8, and was off by 0.63 eV (39%) on average. Most of the references rest on desorption peaks with an assumed prefactor, and are uncertain by about 15%. The largest misses, on diamond, are each for one mechanism. RPBE has no dispersion term, so can put a state that dispersion binds, as it does a large adsorbed molecule, far too high. The methods' agreement is therefore also counted without it. A value “on a cluster” is a hybrid's on the slab, corrected to the named method on a cluster that is cut from it, and so isn't independent of that hybrid's."], "members": [{"member": "Si", "r²SCAN+rVV10": 3.07, "CCSD(T) on a cluster": 2.99, "HSE06-D3(BJ)": 3.02, "rev-vdW-DF2": 2.82, "RPBE": 2.5, "ωB97M-V on a cluster": 3.12}, {"member": "Si₀.₂₅Ge₀.₇₅", "r²SCAN+rVV10": 3.03, "HSE06-D3(BJ)": 2.98, "rev-vdW-DF2": 2.69, "RPBE": 2.38, "ωB97M-V on a cluster": 3.09}, {"member": "Si₀.₅Ge₀.₅", "r²SCAN+rVV10": 3.02, "HSE06-D3(BJ)": 2.97, "rev-vdW-DF2": 2.71, "RPBE": 2.39, "ωB97M-V on a cluster": 3.08}, {"member": "Si₀.₇₅Ge₀.₂₅", "note": "Its own record lists a doubt.", "r²SCAN+rVV10": 3.04, "CCSD(T) on a cluster": 3.02, "HSE06-D3(BJ)": 2.98, "rev-vdW-DF2": 2.76, "RPBE": 2.45, "ωB97M-V": 3.15}], "agreement": {"margin": 0.03, "all methods but CCSD(T) on a cluster and RPBE and ωB97M-V on a cluster": {"on_each_member's_sign": {"agree": 4, "disagree": 0}, "on_each_pair's_order": {"agree": 2, "disagree": 0, "too_close_to_tell": 4}}, "all methods": {"on_each_member's_sign": {"agree": 4, "disagree": 0}, "on_each_pair's_order": {"agree": 1, "disagree": 0, "too_close_to_tell": 5}}, "HSE06-D3(BJ) against r²SCAN+rVV10": {"on_each_member's_sign": {"agree": 4, "disagree": 0}, "on_each_pair's_order": {"agree": 2, "disagree": 0, "too_close_to_tell": 4}, "mean_difference": -0.0525, "mean_absolute_difference_as_percent_of_the_mean_size": 1.7, "mean_absolute_difference_in_changes_between_members_as_percent_of_their_mean_size": null}, "rev-vdW-DF2 against r²SCAN+rVV10": {"on_each_member's_sign": {"agree": 4, "disagree": 0}, "on_each_pair's_order": {"agree": 2, "disagree": 0, "too_close_to_tell": 4}, "mean_difference": -0.295, "mean_absolute_difference_as_percent_of_the_mean_size": 9.7, "mean_absolute_difference_in_changes_between_members_as_percent_of_their_mean_size": null}, "RPBE against r²SCAN+rVV10": {"on_each_member's_sign": {"agree": 4, "disagree": 0}, "on_each_pair's_order": {"agree": 2, "disagree": 0, "too_close_to_tell": 4}, "mean_difference": -0.61, "mean_absolute_difference_as_percent_of_the_mean_size": 20.1, "mean_absolute_difference_in_changes_between_members_as_percent_of_their_mean_size": null}, "ωB97M-V on a cluster against r²SCAN+rVV10": {"on_each_member's_sign": {"agree": 3, "disagree": 0}, "on_each_pair's_order": {"agree": 1, "disagree": 0, "too_close_to_tell": 2}, "mean_difference": 0.0567, "mean_absolute_difference_as_percent_of_the_mean_size": 1.9, "mean_absolute_difference_in_changes_between_members_as_percent_of_their_mean_size": 20.0}, "CCSD(T) on a cluster against r²SCAN+rVV10": {"on_each_member's_sign": {"agree": 2, "disagree": 0}, "on_each_pair's_order": {"agree": 0, "disagree": 0, "too_close_to_tell": 1}, "mean_difference": -0.05, "mean_absolute_difference_as_percent_of_the_mean_size": 1.6, "mean_absolute_difference_in_changes_between_members_as_percent_of_their_mean_size": null}}}]}